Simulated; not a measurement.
{"formula": "Li2O", "space_group": "Fm-3m", "property": "the elastic constants, and the bulk, shear and Young's moduli", "method": {"name": "small strains, starting from the crystal as relaxed in r²SCAN+D4", "program": "our DFT code", "run_in": "r²SCAN+D4", "as_run": ["Our DFT code strained the relaxed crystal, in r²SCAN+D4."], "in_general": "The cell is strained slightly along each independent direction, its atoms are relaxed, and the elastic constants are read from the stresses, in the ground state's own method and magnetic order. The moduli are Hill's means for a dense polycrystal at 0 K. They say how a perfect crystal gives at first, and nothing of when it yields or breaks. Our DFT code, VASP or ABINIT gives the forces and stresses, and our own scripts fit the constants to them. Outside our DFT code they also relax the atoms, and they correct VASP's stress for its cutoff."}, "notes": ["Our DFT code strained the relaxed crystal, in r²SCAN+D4."], "structure": {"cell": {"a": 4.56}, "sites": [["Li", "8c", 0.25, 0.25, 0.25], ["O", "4a", 0, 0, 0]], "relaxed_in": "r²SCAN+D4", "starting_structure": "a measured one from the Crystallography Open Database"}, "values": {"bulk_modulus_in_GPa": 88, "shear_modulus_in_GPa": 77, "Young's_modulus_in_GPa": 180}, "notes_on_the_results": {"notes": ["Elastic constants in GPa (atoms relaxed under strains of about 1%): C₁₁ = 221, C₁₂ = 21.9, C₄₄ = 65.3.", "A polycrystal, by Hill's mean: bulk modulus 88.4 GPa, shear modulus 77.4 GPa, Young's modulus 180 GPa, Poisson's ratio 0.16.", "A scan of these strained cells with the program dftd4 found no sharp step in D4."]}, "run_times": {"this_calculation": ["Our DFT code, r²SCAN+D4 relaxation in a fixed cell for the elastic constants, 3 runs (3 atoms, 9×9×9 k-mesh): from 1 s (1 step) to 9 s (3 steps) on 4 vCPUs, summing to 18 s.", "dftd4, D4 dispersion coefficients under strain (3 atoms): 2 s on 4 vCPUs (AMD EPYC).", "Together these used 80 vCPU-seconds."]}}